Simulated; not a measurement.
{"formula": "C19H16N2O", "space_group": "P-1", "property": "relaxed structure and formation energy", "method": {"name": "r²SCAN+rVV10", "program": "dft", "known_error": "On molecular and organic crystals with hydrogen in our tests, none with a Hubbard U, it put 14 formation energies 0.1 eV per atom below their measured enthalpies, and made volumes 5% too small, on average. Its competing phases and elements may have used any of our builds. Put on one zero, their energies agreed within 0.13 meV per atom in nine of ten, but about one magnetic run in fifty ended in another state."}, "notes": ["The hull is built from a list of measured and predicted phases of these elements, in the same method. Most of those were relaxed by a learned potential and then loosely by DFT, which in a few left the potential's cell as it was.", "The formation energy leaves out zero-point energy, which matters with so much hydrogen.", "The cohesive energy is relative to free atoms, and not to free molecules.", "An organic compound can lie far above the hull and still keep, since its bonds change only over high barriers.", "The groups are judged by their atoms' distances, and leave out bonds to metals.", "A label such as C1 counts that element's sites, in the structure's order.", "The formation energy is relative to graphite, H₂ molecules, O₂ molecules and N₂ molecules.", "Our list of phases has no other structure of this formula, so none was compared.", "In a crystal of molecules, the gap in r²SCAN+rVV10 was typically 35 to 45% narrower than by G₀W₀ in our tests."], "structure": {"cell": {"a": 7.893, "b": 8.667, "c": 10.871, "alpha": 107.45, "beta": 93.32, "gamma": 93.97}, "sites": [["C", "2i", 0.0346, 0.4219, 0.1157], ["C", "2i", 0.0485, 0.6309, 0.3723], ["C", "2i", 0.0475, 0.7059, 0.5053], ["C", "2i", 0.1109, 0.3921, 0.718], ["C", "2i", 0.114, 0.2474, 0.4308], ["C", "2i", 0.1158, 0.2515, 0.7681], ["C", "2i", 0.1866, 0.4862, 0.1793], ["C", "2i", 0.1985, 0.5818, 0.3145], ["C", "2i", 0.1861, 0.0976, 0.4532], ["C", "2i", 0.2038, 0.7359, 0.5798], ["C", "2i", 0.2074, 0.8913, 0.9733], ["C", "2i", 0.2475, 0.046, 0.0586], ["C", "2i", 0.2782, 0.6033, 0.8869], ["C", "2i", 0.2971, 0.7635, 0.987], ["C", "2i", 0.3527, 0.6153, 0.3915], ["C", "2i", 0.3543, 0.693, 0.5233], ["C", "2i", 0.3736, 0.0732, 0.159], ["C", "2i", 0.4248, 0.791, 0.0878], ["C", "2i", 0.461, 0.9453, 0.1747], ["H", "2i", 0.0199, 0.339, 0.0184], ["H", "2i", 0.088, 0.2249, 0.3267], ["H", "2i", 0.0944, -0.0086, 0.416], ["H", "2i", 0.1121, 0.8735, 0.8933], ["H", "2i", 0.1833, 0.1459, 0.0439], ["H", "2i", 0.2065, 0.7961, 0.6831], ["H", "2i", 0.2105, 0.3516, 0.4632], ["H", "2i", 0.2192, 0.1129, 0.5553], ["H", "2i", 0.226, 0.3985, 0.6682], ["H", "2i", 0.3024, 0.4559, 0.1322], ["H", "2i", 0.3009, 0.0707, 0.4026], ["H", "2i", 0.4052, 0.1959, 0.2232], ["H", "2i", 0.4683, 0.5775, 0.3466], ["H", "2i", 0.4741, 0.7188, 0.5828], ["H", "2i", 0.4395, 0.0338, 0.7476], ["H", "2i", 0.4956, 0.6914, 0.0963], ["O", "2i", 0.4014, 0.5272, 0.8514], ["N", "2i", 0.1112, 0.1406, 0.8062], ["N", "2i", 0.1173, 0.5408, 0.8272]], "relaxed_in": "r²SCAN+rVV10", "before_relaxation": {"source": "a measured one from the Crystallography Open Database", "space_group": "P-1", "cell": {"a": 7.996, "b": 8.948, "c": 11.297, "alpha": 108.51, "beta": 94.86, "gamma": 93.04}, "sites": [["C", "2i", 0.0241, 0.4205, 0.1214], ["C", "2i", 0.0383, 0.6288, 0.3708], ["C", "2i", 0.0383, 0.7048, 0.4995], ["C", "2i", 0.1191, 0.3934, 0.7198], ["C", "2i", 0.1199, 0.2457, 0.4402], ["C", "2i", 0.1208, 0.2596, 0.7712], ["C", "2i", 0.1726, 0.4821, 0.1854], ["C", "2i", 0.1855, 0.5772, 0.3177], ["C", "2i", 0.1905, 0.1002, 0.4598], ["C", "2i", 0.1941, 0.7317, 0.5731], ["C", "2i", 0.2176, 0.8893, 0.9678], ["C", "2i", 0.2526, 0.0374, 0.0562], ["C", "2i", 0.2857, 0.6068, 0.8812], ["C", "2i", 0.3017, 0.7635, 0.9814], ["C", "2i", 0.3376, 0.6083, 0.3948], ["C", "2i", 0.3403, 0.6863, 0.521], ["C", "2i", 0.3673, 0.06, 0.1589], ["C", "2i", 0.4184, 0.7865, 0.0855], ["C", "2i", 0.4493, 0.935, 0.1743], ["H", "2i", 0.0198, 0.3516, 0.0397], ["H", "2i", 0.097, 0.2262, 0.3506], ["H", "2i", 0.1087, 0.011, 0.4247], ["H", "2i", 0.1378, 0.8741, 0.8993], ["H", "2i", 0.198, 0.1225, 0.046], ["H", "2i", 0.1987, 0.7815, 0.6592], ["H", "2i", 0.206, 0.3333, 0.4725], ["H", "2i", 0.216, 0.1182, 0.548], ["H", "2i", 0.219, 0.3929, 0.6796], ["H", "2i", 0.2698, 0.4643, 0.1451], ["H", "2i", 0.2913, 0.0795, 0.419], ["H", "2i", 0.3897, 0.16, 0.2183], ["H", "2i", 0.4368, 0.5764, 0.3608], ["H", "2i", 0.4421, 0.7087, 0.572], ["H", "2i", 0.4742, 0.0495, 0.7553], ["H", "2i", 0.4753, 0.7025, 0.0952], ["O", "2i", 0.4083, 0.5371, 0.8465], ["N", "2i", 0.1167, 0.1569, 0.8099], ["N", "2i", 0.1268, 0.542, 0.8241]]}}, "values": {"formation_energy_eV_per_atom": -0.03, "energy_above_hull_meV_per_atom": 200, "cohesive_energy_eV_per_atom": 5.2, "band_gap_eV": 2.87, "gap_is_direct": false, "least_direct_gap_eV": 2.9, "density_g_per_cm3": 1.36, "volume_Å3_per_atom": 9.28, "magnetic_order": "none", "covalent_groups_of_non_metals_per_formula_unit": {"C19H16N2O": 1}, "dimensions_of_bonding": 0, "is_polar": false, "nearest_neighbours_Å": {"C–H": 1.08, "C–N": 1.15, "C–O": 1.23, "C–C": 1.34}, "neighbours": {"C1": "1 H at 1.08 Å, 1 C at 1.34 Å and 1 N at 1.40 Å (C–C–N 121°)", "C2, C3, C8 and C14": "3 C at 1.40 to 1.51 Å", "C4": "1 H at 1.09 Å, 1 N at 1.46 Å and 2 C at 1.48 and 1.51 Å", "C5": "2 H at 1.09 and 1.10 Å (106° apart) and 2 C at 1.51 and 1.53 Å (C–C–C 115°)", "C6": "1 N at 1.15 Å and 1 C at 1.48 Å (N–C–C 177°)", "C7, C10, C11, C12, C15, C16, C17, C18 and C19": "1 H at 1.08 to 1.09 Å and 2 C at 1.34 to 1.45 Å (C–C–C 120 to 121°)", "C9": "3 H at 1.09 Å and 1 C at 1.53 Å", "C13": "1 O at 1.23 Å, 1 N at 1.39 Å and 1 C at 1.48 Å", "H1, H2, H3, H4, H5, H6, H7, H8, H9, H10, H11, H12, H13, H14, H15 and H16": "1 C at 1.08 to 1.10 Å", "O": "1 C at 1.23 Å", "N1": "1 C at 1.15 Å", "N2": "3 C (1 at 1.39, 1 at 1.40 and 1 at 1.46 Å)"}, "lowest_mixture_of_other_formulas": [{"formula": "C", "share_of_atoms": 0.447}, {"formula": "CH4", "space_group": "I-43m", "share_of_atoms": 0.263, "formation_energy_eV_per_atom": -0.258, "structure_is_from": "the Materials Project"}, {"formula": "NH3·H2O", "space_group": "Pbca", "share_of_atoms": 0.184, "formation_energy_eV_per_atom": -0.675}, {"formula": "NH3", "space_group": "P2_13", "share_of_atoms": 0.105, "formation_energy_eV_per_atom": -0.365, "structure_is_from": "the Materials Project"}], "energy_above_that_mixture_meV_per_atom": 200}, "measured": ["Measured at 293 K: a = 7.996 Å, b = 8.948 Å, c = 11.297 Å, α = 108.51°, β = 94.86° and γ = 93.04° (Acta Crystallographica E, 2007; COD 2214433). The relaxed volume is 7.3% smaller. In the measured cell, the relaxed fractional coordinates put every atom but H within 0.15 Å of its measured place, and every H within 0.33 Å. A measured place of H is often rough, above all where it was found with X-rays, which hardly see H and put it too near the atom that it is bonded to."], "notes_on_the_results": {"notes": ["DFT reaches this structure both by itself and after a learned potential has taken the relaxation's first steps. No distortion of lower symmetry was looked for, except any that an order of spins or orbitals brings, so the crystal may be unstable against one.", "Its volume ends 7% smaller than in the measured structure from which it began. The calculation leaves out thermal and zero-point expansion.", "The strongest bonds, judged by their lengths, form separate C₁₉H₁₆ON₂ groups, and the shortest contact between those is H–H at 2.15 Å. Between atoms other than H it is C–C at 3.23 Å.", "No moments survive from a start with parallel spins.", "The band gap is indirect, from the zone-boundary point k = (0.5, 0, −0.5) to the zone-boundary point k = (0.5, −0.5, 0.5). The least direct gap lies at a point near k = (0.42, 0.24, −0.45). Here k is in the reciprocal axes of the conventional cell."]}, "run_times": {"relaxation_and_ground_state": ["The learned potential PET-MAD, first guess at the structure, which DFT may not use (76 atoms): 39 s on 4 vCPUs (Intel Xeon).", "r²SCAN+rVV10 single point, 2 runs (76 atoms, 18 k-points, spin-polarised): 21 to 30 s each on 16 vCPUs (Intel Xeon).", "r²SCAN+rVV10 relaxation, 4 runs (76 atoms): from 20 s (18 k-points, 2 steps) to 73 s (18 k-points, 12 steps) on 16 vCPUs, summing to 2.6 min.", "r²SCAN+rVV10 single point with band energies, 2 runs (76 atoms, 18 k-points): 23 s (bands at 31 k-points) and 51 s (bands at 96 k-points) on 16 vCPUs (Intel Xeon).", "Together these used 77 vCPU-minutes."]}}